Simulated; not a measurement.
{"formula": "La2MgGe2", "space_group": "P4/mbm", "property": "band gap", "method": {"name": "HSE06, without phonons or spin–orbit coupling", "program": "dft", "known_error": "In our tests HSE06 closed several narrow gaps, of up to 0.3 eV, and an optical one of 0.75 eV. A zero can also be false where the real crystal has a lower symmetry."}, "structure": {"cell": {"a": 7.616, "c": 4.508}, "sites": [["La", "4g", 0.1791, 0.6791, 0], ["Mg", "2b", 0, 0, 0.5], ["Ge", "4h", 0.3819, 0.8819, 0.5]], "relaxed_in": "r²SCAN", "starting_structure": "a calculated one from the Alexandria database"}, "values": {"band_gap_eV": 0.0}, "ground_state": {"method": "r²SCAN", "program": "dft", "energy_above_hull_meV_per_atom": 0, "band_gap_eV": 0.0, "magnetic_order": "none"}, "run_times": {"this_property": ["HSE06 single point with band energies (10 atoms, 54 k-points, bands at 6 k-points): 2.3 min on 16 vCPUs (AMD EPYC)."]}}